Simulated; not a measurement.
{"formula": "Cu2CdSiS4", "space_group": "Pmn2_1", "property": "surface energy and band edges", "of": {"face": "(1 2 0)", "termination": "CuS, with CdS at 0.32 Å and S at 1.32 Å beneath it as cut"}, "method": {"name": "r²SCAN on a slab, with HSE06 for the band edges that are marked so", "program": "dft", "known_error": "In our tests on ten faces, ionisation energies were on average 0.4 eV off in HSE06 and 0.8 in r²SCAN, and up to 1.1 and 1.7 too low (MgO), and seven faces' affinities 0.3 and 0.4 eV off on average, and up to 0.9 and 1.2; the surface energy is untested."}, "notes": ["The cut isn't flat, but goes round some atoms.", "The cut breaks 7.8 Cu–S (2.31 to 2.32 Å) and 1.9 Cd–S (2.56 Å) bonds per nm², for the two new faces together.", "The slab is bare and stoichiometric. A learned potential (PET-OMat) chose its cut and starting positions, from which r²SCAN relaxed it, with its middle held. A reconstruction may have been missed.", "The remaining notes are on the crystal's structure and ground state.", "r²SCAN puts Cu's and Ag's filled d levels too high, so such a compound's gap is typically 0.6 to 1.1 eV too narrow, and can close."], "values": {"surface_energy_J_per_m2": 0.31, "ionisation_energy_eV": 5.01, "electron_affinity_eV": 3.57, "ionisation_energy_hse06_eV": 5.68, "electron_affinity_hse06_eV": 3.35, "gap_at_face_eV": 1.44, "tensile_surface_stress_averaged_over_directions_N_per_m": -0.1, "outer_atoms_move_out_from_slab_middle_A": {"Cu": -0.56, "S": 0.03}}, "structure": {"cell": {"a": 7.61, "b": 6.439, "c": 6.241}, "sites": [["Cu", "4b", 0.2485, 0.1752, 0], ["Cd", "2a", 0, 0.3469, 0.4969], ["Si", "2a", 0, 0.6809, 0.9934], ["S", "2a", 0, 0.3589, 0.9041], ["S", "2a", 0, 0.7086, 0.3359], ["S", "4b", 0.2238, 0.8405, 0.8653]], "relaxed_in": "r²SCAN", "starting_structure": "a calculated one from the Materials Project", "slab": {"atoms": 96, "thickness_A": 17.8, "surface_cell": {"a": 6.24, "b": 16.53, "gamma": 90.0}}}, "ground_state": {"method": "r²SCAN", "program": "dft", "energy_above_hull_meV_per_atom": 0, "magnetic_order": "none"}, "run_times": {"this_property": ["The learned potential PET-OMat, first guess at the structure, which DFT may not use (16 atoms): 9 s on 4 vCPUs (Intel Xeon).", "The learned potential PET-OMat, screening and relaxations of candidate slabs, 3 runs (at most 128 atoms): from 59 s (1 face) to 5.2 min (14 faces) on 16 vCPUs (Intel Xeon), summing to 8.3 min.", "r²SCAN relaxation in a fixed cell, 6 runs (cell with vacuum): from 65 s (32 atoms, 9 k-points, 4 steps) to 11 min (96 atoms, 3 k-points, 5 steps) on 16 vCPUs, summing to 25 min.", "r²SCAN single point, 7 runs: from 20 s (16 atoms, 48 k-points) to 2.2 min (64 atoms, 2 k-points, cell with vacuum) on 4 vCPUs, summing to 7.7 min.", "r²SCAN single point, 5 runs (cell with vacuum): from 33 s (48 atoms, 12 k-points) to 6.6 min (96 atoms, 8 k-points) on 16 vCPUs (AMD EPYC), summing to 13 min.", "r²SCAN single point with band energies, 3 runs (cell with vacuum): from 2.3 min (48 atoms, 12 k-points, bands at 16 k-points) to 18 min (96 atoms, 8 k-points, bands at 14 k-points) on 16 vCPUs (AMD EPYC), summing to 29 min.", "r²SCAN single point with band energies, 2 runs (16 atoms, bands at 1 k-point): 19 s (36 k-points) and 25 s (54 k-points) on 4 vCPUs (AMD EPYC).", "HSE06 single point with band energies (16 atoms, 54 k-points, bands at 1 k-point): 2.1 min on 16 vCPUs (AMD EPYC).", "HSE06 single point, 2 runs (4 k-points, cell with vacuum): 5.0 min (32 atoms) and 63 min (48 atoms) on 16 vCPUs (AMD EPYC).", "HSE06 single point (64 atoms, 2 k-points, cell with vacuum): 15 min on 32 vCPUs (Intel Xeon).", "Together these used 47 vCPU-hours.", "These runs were for 3 cuts of its faces together."]}}